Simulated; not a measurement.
{"formula": "LaTiF7", "space_group": "P2_1/c", "property": "relaxed structure and formation energy", "method": {"name": "r²SCAN", "program": "dft", "known_error": "On oxides and halides in our tests, it missed measured formation enthalpies by 0.07 eV per atom and volumes by 1% on average. Its competing phases and elements may have used any of our builds. Put on one zero, their energies agreed within 0.13 meV per atom in nine of ten, but about one magnetic run in fifty ended in another state."}, "notes": ["A learned potential took the relaxation's first steps, and DFT finished it. No distortion of lower symmetry was looked for, except any that an order of spins or orbitals brings, so the crystal may be unstable against one.", "The hull is built from a list of measured and predicted phases of these elements, in the same method. Most of those were relaxed by a learned potential and then loosely by DFT, which in a few left the potential's cell as it was.", "In our tests the cohesive energies of 22 transition metals missed by 0.4 eV per atom on average, and a compound carries its elements' errors in proportion.", "A label such as F1 counts that element's sites, in the structure's order.", "The formation energy is relative to double hcp La, ω-Ti (lower in r²SCAN than its usual form) and F₂ molecules.", "Our list of phases has no other structure of this formula, so none was compared.", "The gap of a halide in r²SCAN is typically 25 to 35% too narrow, by our tests."], "structure": {"cell": {"a": 9.221, "b": 5.577, "c": 12.375, "beta": 118.7}, "sites": [["La", "4e", 0.1891, 0.2399, 0.2631], ["Ti", "4e", 0.2763, 0.7445, 0.0426], ["F", "4e", 0.039, 0.6167, 0.7259], ["F", "4e", 0.046, 0.7352, 0.9504], ["F", "4e", 0.2632, 0.5534, 0.163], ["F", "4e", 0.2692, 0.0152, 0.1287], ["F", "4e", 0.2875, 0.5616, 0.4241], ["F", "4e", 0.2851, 0.0332, 0.4598], ["F", "4e", 0.4932, 0.2359, 0.3655]], "relaxed_in": "r²SCAN", "before_relaxation": {"source": "a guess, made by putting other elements into another crystal's structure, and relaxing or resizing it with learned potentials", "space_group": "P2_1/c", "cell": {"a": 9.226, "b": 5.628, "c": 12.328, "beta": 118.5}, "sites": [["La", "4e", 0.1879, 0.2394, 0.2625], ["Ti", "4e", 0.2781, 0.7455, 0.0432], ["F", "4e", 0.0382, 0.6144, 0.7256], ["F", "4e", 0.0482, 0.7356, 0.9504], ["F", "4e", 0.2617, 0.553, 0.1618], ["F", "4e", 0.2686, 0.0118, 0.13], ["F", "4e", 0.2869, 0.5586, 0.4245], ["F", "4e", 0.2884, 0.0261, 0.4586], ["F", "4e", 0.4926, 0.2399, 0.364]]}}, "values": {"formation_energy_eV_per_atom": -4.045, "energy_above_hull_meV_per_atom": 0, "cohesive_energy_eV_per_atom": 5.69, "band_gap_eV": 5.11, "gap_is_direct": true, "least_direct_gap_eV": 5.11, "density_g_per_cm3": 3.8, "volume_Å3_per_atom": 15.51, "magnetic_order": "none", "dimensions_of_bonding": 3, "is_polar": false, "nearest_neighbours_Å": {"Ti–F": 1.86, "La–F": 2.32}, "neighbours": {"La": "8 F at 2.32 to 2.51 Å", "Ti": "6 F (1 at 1.86, 3 at 1.87 and 2 at 1.88 Å) [TiF₆ octahedron]", "F1": "2 La at 2.32 and 2.34 Å (139° apart)", "F2, F3, F4, F5, F6 and F7": "1 Ti at 1.86 to 1.88 Å and 1 La at 2.42 to 2.51 Å"}, "lowest_mixture_of_other_formulas": [{"formula": "TiF4", "space_group": "Pnma", "share_of_atoms": 0.556, "formation_energy_eV_per_atom": -3.623, "structure_is_from": "the Materials Project"}, {"formula": "LaF3", "space_group": "P-3c1", "share_of_atoms": 0.444, "formation_energy_eV_per_atom": -4.508, "structure_is_from": "the Materials Project"}], "energy_above_that_mixture_meV_per_atom": -29}, "notes_on_the_results": {"notes": ["Through its 8 F, La shares corners with 2 La and 6 Ti. Through its 6 F, Ti shares corners with 6 La.", "The relaxed crystal is itself among the listed phases, one built by analogy with a form of LaSnF₇.", "No moments survive from a start with parallel spins.", "The band gap is direct, at Γ. The conduction bands are as low at the zone-boundary point k = (0.5, 0, 0), to within 0.01 eV. Here k is in the reciprocal axes of the conventional cell."]}, "run_times": {"relaxation_and_ground_state": ["The learned potential PET-MAD, first guess at the structure, which DFT may not use (36 atoms): 23 s on 4 vCPUs (AMD EPYC).", "r²SCAN single point, 2 runs (36 atoms): 15 s (24 k-points, spin-polarised) and 18 s (72 k-points) on 16 vCPUs (AMD EPYC).", "r²SCAN relaxation (36 atoms, 24 k-points, 5 steps): 16 s on 16 vCPUs (AMD EPYC).", "r²SCAN single point with band energies, 2 runs (36 atoms, 24 k-points): 22 s (bands at 55 k-points) and 31 s (bands at 22 k-points) on 16 vCPUs (AMD EPYC).", "Together these used 29 vCPU-minutes."]}}